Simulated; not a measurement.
{"formula": "C10H28Cl4P4Si", "space_group": "P-1", "property": "band gap", "method": {"name": "HSE06, without phonons or spin–orbit coupling, but for the values that name the coupling", "program": "dft", "known_error": "In our tests on crystals of molecules or rare-gas atoms, HSE06's gap was 2 to 4.6 eV narrower than our G₀W₀'s and 3.8 narrower than one measured band gap, though 0.3 above one edge of absorption."}, "notes": ["HSE06's band edges were sought on its k-mesh, at points where the ground state's bands lie at or near their edges, and where its own levels pointed to a narrower gap. So a place that symmetry doesn't fix is usually taken from those bands, and is only rough.", "Coordinates of k are in the reciprocal axes of the conventional cell."], "structure": {"cell": {"a": 6.585, "b": 8.539, "c": 8.982, "alpha": 90.1, "beta": 89.89, "gamma": 87.19}, "sites": [["Si", "1a", 0, 0, 0], ["C", "2i", 0.0193, 0.3613, 0.8247], ["C", "2i", 0.1864, 0.6594, 0.5517], ["C", "2i", 0.2753, 0.8427, 0.3008], ["C", "2i", 0.3536, 0.6851, 0.0209], ["C", "2i", 0.4287, 0.2202, 0.4785], ["P", "2i", 0.1568, 0.7875, 0.1282], ["P", "2i", 0.3873, 0.6747, 0.4109], ["H", "2i", 0.0463, 0.6229, 0.5005], ["H", "2i", 0.0989, 0.3953, 0.9248], ["H", "2i", 0.066, 0.537, 0.2215], ["H", "2i", 0.1307, 0.315, 0.7442], ["H", "2i", 0.1554, 0.7704, 0.6101], ["H", "2i", 0.1658, 0.9152, 0.366], ["H", "2i", 0.2368, 0.5705, 0.6325], ["H", "2i", 0.293, 0.6547, 0.9122], ["H", "2i", 0.3112, 0.175, 0.5504], ["H", "2i", 0.3571, 0.3022, 0.3991], ["H", "2i", 0.3977, 0.9175, 0.2682], ["H", "2i", 0.4032, 0.5794, 0.0816], ["H", "2i", 0.4813, 0.7599, 0.0047], ["H", "2i", 0.4975, 0.8768, 0.5837], ["Cl", "2i", 0.1489, 0.1753, 0.1426], ["Cl", "2i", 0.2549, 0.0058, 0.8356]], "relaxed_in": "r²SCAN+rVV10", "starting_structure": "a measured one from the Crystallography Open Database"}, "values": {"band_gap_eV": 4.53, "gap_type": "indirect", "valence_top_at": "Γ", "conduction_bottom_at": "near k = (0.17, 0.45, 0.25)", "least_direct_gap_eV": 4.6, "least_direct_gap_at": "near k = (0.18, 0.37, 0.21)", "band_gap_with_spin_orbit_eV": 4.52}, "ground_state": {"method": "r²SCAN+rVV10", "program": "dft", "energy_above_hull_meV_per_atom": 34, "band_gap_eV": 3.78, "magnetic_order": "none"}, "notes_on_the_results": {"notes": ["The gap with spin–orbit coupling is HSE06's, less the 0.01 eV that the coupling takes from the gap in r²SCAN on this structure."]}, "run_times": {"this_property": ["HSE06 single point with band energies (47 atoms, 12 k-points, bands at 9 k-points): 57 s on 16 vCPUs (Intel Xeon).", "r²SCAN single point, 2 runs (47 atoms): 9 s (24 k-points) and 23 s (90 k-points) on 16 vCPUs (Intel Xeon).", "r²SCAN single point with band energies, 3 runs (47 atoms, 24 k-points): from 6 s (bands at 30 k-points) to 12 s (bands at 85 k-points) on 16 vCPUs (AMD EPYC), summing to 26 s.", "r²SCAN+SOC single point with band energies (47 atoms, 24 k-points, with a search for the band edges over many further k-points): 38 s on 16 vCPUs (Intel Xeon).", "Together these used 41 vCPU-minutes.", "Of these, the runs added for a study of the band edges with spin–orbit coupling (methods run: r²SCAN, r²SCAN+SOC) used 26 vCPU-minutes.", "A calculation may also rest on runs that weren't added for it."]}}